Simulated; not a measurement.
{"formula": "Hf5PdSn3", "space_group": "P6_3/mcm", "property": "Bader charges", "method": {"name": "r²SCAN, with Bader's analysis of the density", "program": "our DFT code", "known_error": "In our tests on over 100 crystals, our DFT code's and VASP's mean charges of an element differed by 0.01 e in the median, and by about 0.3 e at most, in perchlorates, where our DFT code's match a calculation with all the electrons."}, "notes": ["Sites are numbered by element in the order of the structure's list, and are given only where an element's atoms differ by 0.05 e or more.", "A Bader charge is not an oxidation state: in a salt it's usually smaller, and in an alloy it also counts how the atoms share the space.", "Our own script averages the atoms' charges, and gives any maximum of the density on a bond between two like atoms of a non-metal or metalloid to those atoms.", "Electrons between the atoms, as in an electride, count as an atom's unless the density has a maximum there.", "The values leave out spin–orbit coupling."], "structure": {"cell": {"a": 8.623, "c": 5.808}, "sites": [["Hf", "4d", "1/3", "2/3", 0], ["Hf", "6g", 0.272, 0, 0.25], ["Pd", "2b", 0, 0, 0], ["Sn", "6g", 0.6143, 0, 0.25]], "relaxed_in": "r²SCAN", "starting_structure": "a calculated one from the Open Quantum Materials Database"}, "values": {"mean_charges_e": {"Hf": 1.19, "Pd": -1.33, "Sn": -1.54}, "charges_of_unlike_sites_e": {"Hf1": 0.92, "Hf2": 1.37}, "mean_basin_volumes_Å3": {"Hf": 16.5, "Pd": 21.2, "Sn": 27.8}}, "ground_state": {"method": "r²SCAN", "program": "our DFT code", "energy_above_hull_meV_per_atom": 42, "magnetic_order": "none"}, "run_times": {"this_property": ["Our DFT code, r²SCAN single point with Bader charges (18 atoms, 324 k-points): 40 s on 16 vCPUs (Intel Xeon)."]}}